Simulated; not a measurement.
{"material": "amorphous Fe₅₉Mn₁₇Ta₁₆Mo₈", "nominal_atomic_percent": {"Fe": 59.0, "Mn": 17.0, "Mo": 8.0, "Ta": 16.0}, "how_its_cells_were_made": "The learned potential PET-OMat-S 1.0 cooled 4 melts of about 100 atoms (starting temperature 1700 to 1900 K) at 13 to 41 K/ps, with its pressure corrected to DFT's, to 45% of their starting temperature, and then to 300 K in a few ps. VASP, in r²SCAN at one k-point, with collinear spin from a ferromagnetic start, then relaxed each glass's atoms and volume at 0 K. So fast a quench leaves more disorder than a real glass has, and the composition may really crystallise or unmix.", "cell": "Number 4 of 4. One cell's values scatter about the glass's.", "atoms_in_the_cell": {"Fe": 60, "Mn": 18, "Mo": 8, "Ta": 16}, "structure": {"method": "A learned potential's quench, relaxed in r²SCAN by VASP.", "cubic_cell_side_angstrom": 11.113, "positions_angstrom": {"Fe": [[6.91, 2.13, 5.48], [2.17, 9.17, 4.44], [2.06, 2.26, 9.88], [7.04, 7.43, 7.14], [1.1, 8.79, 8.59], [6.64, 10.5, 1.65], [6.66, 10.83, 10.3], [5.06, 0.48, 6.47], [5.25, 3.25, 7.48], [2.78, 7.67, 6.7], [7.07, 10.01, 8.14], [4.84, 10.69, 8.62], [2.19, 3.23, 5.43], [10.51, 5.72, 4.35], [2.38, 6.16, 8.44], [4.5, 1.64, 9.78], [10.63, 10.53, 7.11], [5.93, 8.25, 0.99], [7.95, 7.3, 4.5], [4.89, 8.86, 7.26], [9.98, 4.83, 0.08], [0.32, 5.82, 1.95], [2.84, 1.0, 0.64], [0.37, 8.09, 6.25], [0.8, 1.35, 6.24], [3.51, 3.39, 0.25], [1.29, 4.35, 3.62], [0.86, 5.61, 6.43], [8.14, 8.22, 2.06], [10.12, 3.55, 2.89], [3.36, 8.47, 9.14], [0.82, 1.99, 3.91], [6.12, 8.89, 3.36], [3.61, 4.01, 8.93], [9.28, 8.92, 5.71], [9.89, 2.06, 7.6], [3.16, 1.8, 7.46], [10.34, 0.97, 2.48], [10.01, 4.47, 8.26], [7.29, 1.78, 11.1], [5.84, 3.66, 10.34], [1.52, 0.19, 2.46], [4.02, 4.92, 3.99], [4.74, 6.42, 7.89], [8.78, 11.05, 0.87], [8.23, 3.54, 6.88], [10.76, 9.72, 10.15], [10.26, 7.92, 3.52], [10.68, 3.66, 5.64], [10.82, 2.81, 9.84], [3.48, 4.95, 6.45], [0.62, 0.88, 8.58], [5.13, 4.53, 1.46], [4.3, 9.62, 5.01], [7.54, 3.82, 1.38], [8.39, 3.49, 9.74], [8.43, 0.3, 6.64], [0.31, 0.71, 0.1], [2.86, 0.67, 4.79], [4.48, 2.69, 5.31]], "Mn": [[6.81, 5.1, 8.44], [4.0, 7.59, 2.95], [8.31, 4.23, 4.36], [2.57, 10.98, 9.41], [3.3, 2.57, 2.92], [10.62, 9.74, 1.75], [1.46, 4.73, 10.37], [4.44, 10.29, 11.0], [8.93, 5.8, 2.31], [8.53, 10.3, 3.57], [5.94, 8.04, 9.51], [1.58, 7.22, 10.81], [5.97, 3.38, 3.44], [1.83, 9.77, 0.34], [8.11, 8.9, 10.7], [3.67, 8.07, 0.56], [9.52, 2.4, 0.7], [8.71, 6.45, 9.29]], "Mo": [[7.86, 1.71, 2.73], [1.23, 3.56, 7.85], [11.11, 6.54, 8.8], [4.18, 5.97, 10.45], [5.65, 0.64, 3.9], [5.08, 7.22, 5.26], [1.51, 8.27, 2.26], [9.42, 1.67, 4.87]], "Ta": [[2.01, 6.62, 4.42], [0.11, 10.45, 4.48], [9.19, 0.44, 9.5], [2.79, 5.5, 1.67], [6.91, 1.69, 8.37], [7.16, 6.06, 0.11], [2.33, 10.28, 6.88], [6.23, 4.92, 5.73], [3.88, 10.29, 2.47], [5.29, 1.69, 1.3], [9.2, 6.1, 6.51], [10.09, 7.49, 0.41], [6.8, 9.64, 5.63], [0.99, 2.96, 1.29], [9.32, 8.68, 8.25], [6.33, 6.13, 2.94]]}}, "density": {"method": "The volume that VASP's r²SCAN gave after the learned potential's quench.", "known_error": "Against 31 measured amorphous metals it was 3% high on average, and its root-mean-square error in a change was 9%.", "g_per_cm3": 9.68}}